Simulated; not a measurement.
{"formula": "Nd3FeO6", "space_group": "Cmc2_1", "property": "shifts of the vibrations at Γ with pressure", "method": {"name": "harmonic modes at Γ, from force constants by displacements in r²SCAN+U, in cells with 2% less and more volume, with the shape and atoms relaxed, in the same magnetic order", "program": "Our DFT code, with our own scripts for the modes and their slopes", "known_error": "We haven't tested a magnet's slopes against measurement, but in 14 insulators without moments, half of 62 measured slopes, all under 10 cm⁻¹ per GPa, were met within 0.4."}, "notes": ["A Grüneisen parameter is −d ln ν/d ln V, and a slope is that times the frequency over the bulk modulus, both at zero pressure and 0 K.", "In our tests, two codes' Grüneisen parameters differed by up to 0.15 for lines above 170 cm⁻¹, and mostly by up to 0.4 for those from 90 to 150, and none under 90 was compared. For a line near 90 cm⁻¹ that pressure softens fast, they were −5.9 and −4.4.", "Polar modes are taken at their transverse frequencies.", "Our tests of these vibrations against measurement had no crystal with a partly filled 4f shell in the core.", "The remaining notes are on the crystal's structure and ground state.", "Nd is calculated as trivalent, with its 4f electrons held in the core, so their moment and levels are left out. Its PAW file is pslibrary's, regenerated with an added f projector that was set by agreement with VASP.", "In our tests on oxides, the gap in r²SCAN with a U missed measured ones by 0.5 eV on average, and was about as often too wide as too narrow.", "r²SCAN+U can choose the wrong magnetic order, or give one to a crystal that really has none."], "structure": {"cell": {"a": 9.221, "b": 11.562, "c": 5.634}, "sites": [["Nd", "4a", 0, 0.104, 0], ["Nd", "8b", 0.1926, 0.394, 0.0438], ["Fe", "4a", 0, 0.3082, 0.5759], ["O", "4a", 0, 0.2842, 0.2442], ["O", "4a", 0, 0.4586, 0.7152], ["O", "8b", 0.1544, 0.2393, 0.7469], ["O", "8b", 0.1598, 0.0132, 0.2731]], "relaxed_in": "r²SCAN+U (U = 2.5 eV on Fe)", "starting_structure": "a calculated one from the Materials Project"}, "values": {"highest_mode_slope_cm-1_per_GPa": 3.5, "highest_mode_gruneisen_parameter": 0.73, "least_gruneisen_parameter_of_modes_from_50_cm-1": 0.1, "modes": [{"frequency_cm-1": 72, "symmetry": "A2", "allowed_in": "Raman", "gruneisen_parameter": 0.9, "slope_cm-1_per_GPa": 0.5, "kinetic_energy_and_motion": "Nd 84%"}, {"frequency_cm-1": 99, "symmetry": "B1", "allowed_in": "Raman and infrared", "gruneisen_parameter": 1.4, "slope_cm-1_per_GPa": 1.0, "kinetic_energy_and_motion": "Nd 95%"}, {"frequency_cm-1": 108, "symmetry": "B1", "allowed_in": "Raman and infrared", "gruneisen_parameter": 1.5, "slope_cm-1_per_GPa": 1.2, "kinetic_energy_and_motion": "Nd 93%"}, {"frequency_cm-1": 112, "symmetry": "B2", "allowed_in": "Raman and infrared", "gruneisen_parameter": 1.7, "slope_cm-1_per_GPa": 1.4, "kinetic_energy_and_motion": "Nd 94%"}, {"frequency_cm-1": 114, "symmetry": "A1", "allowed_in": "Raman and infrared", "gruneisen_parameter": 1.3, "slope_cm-1_per_GPa": 1.1, "kinetic_energy_and_motion": "Nd 92%"}, {"frequency_cm-1": 115, "symmetry": "A2", "allowed_in": "Raman", "gruneisen_parameter": 1.1, "slope_cm-1_per_GPa": 0.9, "kinetic_energy_and_motion": "Nd 95%"}, {"frequency_cm-1": 127, "symmetry": "A1", "allowed_in": "Raman and infrared", "gruneisen_parameter": 0.1, "slope_cm-1_per_GPa": 0.1, "kinetic_energy_and_motion": "Nd 59%, Fe 31%"}, {"frequency_cm-1": 130, "symmetry": "A1", "allowed_in": "Raman and infrared", "gruneisen_parameter": 1.2, "slope_cm-1_per_GPa": 1.2, "kinetic_energy_and_motion": "Nd 96%"}, {"frequency_cm-1": 134, "symmetry": "A2", "allowed_in": "Raman", "gruneisen_parameter": 1.8, "slope_cm-1_per_GPa": 1.8, "kinetic_energy_and_motion": "Nd 88%"}, {"frequency_cm-1": 135, "symmetry": "B2", "allowed_in": "Raman and infrared", "gruneisen_parameter": 1.4, "slope_cm-1_per_GPa": 1.4, "kinetic_energy_and_motion": "Nd 95%"}, {"frequency_cm-1": 147, "symmetry": "A2", "allowed_in": "Raman", "gruneisen_parameter": 1.4, "slope_cm-1_per_GPa": 1.5, "kinetic_energy_and_motion": "Nd 79%"}, {"frequency_cm-1": 161, "symmetry": "B1", "allowed_in": "Raman and infrared", "gruneisen_parameter": 1.9, "slope_cm-1_per_GPa": 2.2, "kinetic_energy_and_motion": "Fe 38%, Nd 35%, O 27%; shifts FeO₄ groups"}, {"frequency_cm-1": 163, "symmetry": "B2", "allowed_in": "Raman and infrared", "gruneisen_parameter": 0.8, "slope_cm-1_per_GPa": 1.0, "kinetic_energy_and_motion": "Nd 51%, Fe 32%, O 16%"}, {"frequency_cm-1": 170, "symmetry": "A2", "allowed_in": "Raman", "gruneisen_parameter": 1.91, "slope_cm-1_per_GPa": 2.4, "kinetic_energy_and_motion": "Fe 39%, Nd 34%, O 27%"}, {"frequency_cm-1": 171, "symmetry": "A1", "allowed_in": "Raman and infrared", "gruneisen_parameter": 3.44, "slope_cm-1_per_GPa": 4.4, "kinetic_energy_and_motion": "O 67%, Nd 17%, Fe 16%; stretches Nd–O"}, {"frequency_cm-1": 183, "symmetry": "B2", "allowed_in": "Raman and infrared", "gruneisen_parameter": 2.39, "slope_cm-1_per_GPa": 3.2, "kinetic_energy_and_motion": "Nd 66%, Fe 18%, O 15%"}, {"frequency_cm-1": 184, "symmetry": "A1", "allowed_in": "Raman and infrared", "gruneisen_parameter": 1.34, "slope_cm-1_per_GPa": 1.8, "kinetic_energy_and_motion": "Nd 43%, Fe 32%, O 25%"}, {"frequency_cm-1": 190, "symmetry": "B2", "allowed_in": "Raman and infrared", "gruneisen_parameter": 1.01, "slope_cm-1_per_GPa": 1.4, "kinetic_energy_and_motion": "Nd 54%, Fe 36%"}, {"frequency_cm-1": 214, "symmetry": "B1", "allowed_in": "Raman and infrared", "gruneisen_parameter": 1.47, "slope_cm-1_per_GPa": 2.3, "kinetic_energy_and_motion": "Nd 69%, O 20%"}, {"frequency_cm-1": 225, "symmetry": "A1", "allowed_in": "Raman and infrared", "gruneisen_parameter": 1.38, "slope_cm-1_per_GPa": 2.3, "kinetic_energy_and_motion": "Nd 69%, O 23%"}, {"frequency_cm-1": 226, "symmetry": "A2", "allowed_in": "Raman", "gruneisen_parameter": 2.22, "slope_cm-1_per_GPa": 3.7, "kinetic_energy_and_motion": "O 93%; turns FeO₄ groups"}, {"frequency_cm-1": 231, "symmetry": "B1", "allowed_in": "Raman and infrared", "gruneisen_parameter": 2.32, "slope_cm-1_per_GPa": 4.0, "kinetic_energy_and_motion": "O 85%; turns FeO₄ groups"}, {"frequency_cm-1": 237, "symmetry": "B2", "allowed_in": "Raman and infrared", "gruneisen_parameter": 1.52, "slope_cm-1_per_GPa": 2.7, "kinetic_energy_and_motion": "Nd 49%, Fe 26%, O 26%"}, {"frequency_cm-1": 238, "symmetry": "A1", "allowed_in": "Raman and infrared", "gruneisen_parameter": 1.85, "slope_cm-1_per_GPa": 3.3, "kinetic_energy_and_motion": "O 44%, Nd 31%, Fe 25%"}, {"frequency_cm-1": 273, "symmetry": "A2", "allowed_in": "Raman", "gruneisen_parameter": 1.58, "slope_cm-1_per_GPa": 3.2, "kinetic_energy_and_motion": "O 89%; turns FeO₄ groups"}, {"frequency_cm-1": 293, "symmetry": "B1", "allowed_in": "Raman and infrared", "gruneisen_parameter": 1.24, "slope_cm-1_per_GPa": 2.7, "kinetic_energy_and_motion": "O 82%; stretches Nd–O"}, {"frequency_cm-1": 297, "symmetry": "A1", "allowed_in": "Raman and infrared", "gruneisen_parameter": 1.58, "slope_cm-1_per_GPa": 3.5, "kinetic_energy_and_motion": "O 88%; stretches Nd–O"}, {"frequency_cm-1": 303, "symmetry": "B2", "allowed_in": "Raman and infrared", "gruneisen_parameter": 1.15, "slope_cm-1_per_GPa": 2.6, "kinetic_energy_and_motion": "O 82%; bends FeO₄ groups"}, {"frequency_cm-1": 316, "symmetry": "B1", "allowed_in": "Raman and infrared", "gruneisen_parameter": 1.71, "slope_cm-1_per_GPa": 4.0, "kinetic_energy_and_motion": "O 97%; stretches Nd–O"}, {"frequency_cm-1": 317, "symmetry": "B2", "allowed_in": "Raman and infrared", "gruneisen_parameter": 2.03, "slope_cm-1_per_GPa": 4.8, "kinetic_energy_and_motion": "O 98%; turns FeO₄ groups"}, {"frequency_cm-1": 319, "symmetry": "A1", "allowed_in": "Raman and infrared", "gruneisen_parameter": 1.86, "slope_cm-1_per_GPa": 4.4, "kinetic_energy_and_motion": "O 94%; stretches Nd–O"}, {"frequency_cm-1": 323, "symmetry": "B2", "allowed_in": "Raman and infrared", "gruneisen_parameter": 1.67, "slope_cm-1_per_GPa": 4.0, "kinetic_energy_and_motion": "O 92%; bends FeO₄ groups"}, {"frequency_cm-1": 325, "symmetry": "A2", "allowed_in": "Raman", "gruneisen_parameter": 1.41, "slope_cm-1_per_GPa": 3.4, "kinetic_energy_and_motion": "O 95%; bends FeO₄ groups"}, {"frequency_cm-1": 335, "symmetry": "B1", "allowed_in": "Raman and infrared", "gruneisen_parameter": 1.28, "slope_cm-1_per_GPa": 3.2, "kinetic_energy_and_motion": "O 96%; stretches Nd–O"}, {"frequency_cm-1": 335, "symmetry": "A1", "allowed_in": "Raman and infrared", "gruneisen_parameter": 1.44, "slope_cm-1_per_GPa": 3.6, "kinetic_energy_and_motion": "O 91%; stretches Nd–O"}, {"frequency_cm-1": 343, "symmetry": "B1", "allowed_in": "Raman and infrared", "gruneisen_parameter": 1.82, "slope_cm-1_per_GPa": 4.6, "kinetic_energy_and_motion": "O 95%; stretches Nd–O"}, {"frequency_cm-1": 354, "symmetry": "A2", "allowed_in": "Raman", "gruneisen_parameter": 1.88, "slope_cm-1_per_GPa": 4.9, "kinetic_energy_and_motion": "O 95%; stretches Nd–O"}, {"frequency_cm-1": 369, "symmetry": "A2", "allowed_in": "Raman", "gruneisen_parameter": 1.78, "slope_cm-1_per_GPa": 4.9, "kinetic_energy_and_motion": "O 95%; stretches Nd–O"}, {"frequency_cm-1": 384, "symmetry": "A2", "allowed_in": "Raman", "gruneisen_parameter": 1.07, "slope_cm-1_per_GPa": 3.0, "kinetic_energy_and_motion": "O 98%; stretches Nd–O"}, {"frequency_cm-1": 386, "symmetry": "A1", "allowed_in": "Raman and infrared", "gruneisen_parameter": 1.55, "slope_cm-1_per_GPa": 4.4, "kinetic_energy_and_motion": "O 93%; stretches Nd–O"}, {"frequency_cm-1": 389, "symmetry": "A1", "allowed_in": "Raman and infrared", "gruneisen_parameter": 1.38, "slope_cm-1_per_GPa": 4.0, "kinetic_energy_and_motion": "O 86%; bends FeO₄ groups"}, {"frequency_cm-1": 397, "symmetry": "B1", "allowed_in": "Raman and infrared", "gruneisen_parameter": 1.63, "slope_cm-1_per_GPa": 4.8, "kinetic_energy_and_motion": "O 97%; stretches Nd–O"}, {"frequency_cm-1": 406, "symmetry": "B2", "allowed_in": "Raman and infrared", "gruneisen_parameter": 1.33, "slope_cm-1_per_GPa": 4.0, "kinetic_energy_and_motion": "O 91%; stretches Nd–O"}, {"frequency_cm-1": 427, "symmetry": "B2", "allowed_in": "Raman and infrared", "gruneisen_parameter": 1.53, "slope_cm-1_per_GPa": 4.8, "kinetic_energy_and_motion": "O 92%; stretches Nd–O"}, {"frequency_cm-1": 474, "symmetry": "B1", "allowed_in": "Raman and infrared", "gruneisen_parameter": 1.25, "slope_cm-1_per_GPa": 4.4, "kinetic_energy_and_motion": "O 87%; stretches Nd–O"}, {"frequency_cm-1": 496, "symmetry": "B2", "allowed_in": "Raman and infrared", "gruneisen_parameter": 1.06, "slope_cm-1_per_GPa": 3.9, "kinetic_energy_and_motion": "O 97%; stretches Nd–O"}, {"frequency_cm-1": 515, "symmetry": "A1", "allowed_in": "Raman and infrared", "gruneisen_parameter": 0.98, "slope_cm-1_per_GPa": 3.8, "kinetic_energy_and_motion": "O 90%"}, {"frequency_cm-1": 524, "symmetry": "A2", "allowed_in": "Raman", "gruneisen_parameter": 1.1, "slope_cm-1_per_GPa": 4.3, "kinetic_energy_and_motion": "O 93%; stretches Nd–O"}, {"frequency_cm-1": 526, "symmetry": "B2", "allowed_in": "Raman and infrared", "gruneisen_parameter": 0.8, "slope_cm-1_per_GPa": 3.1, "kinetic_energy_and_motion": "O 81%, Fe 18%; stretches Fe–O antisymmetrically"}, {"frequency_cm-1": 531, "symmetry": "B2", "allowed_in": "Raman and infrared", "gruneisen_parameter": 1.44, "slope_cm-1_per_GPa": 5.7, "kinetic_energy_and_motion": "O 85%, Fe 15%; stretches Fe–O antisymmetrically"}, {"frequency_cm-1": 538, "symmetry": "A1", "allowed_in": "Raman and infrared", "gruneisen_parameter": 1.18, "slope_cm-1_per_GPa": 4.7, "kinetic_energy_and_motion": "O 82%, Fe 18%; stretches Fe–O antisymmetrically"}, {"frequency_cm-1": 552, "symmetry": "B1", "allowed_in": "Raman and infrared", "gruneisen_parameter": 1.02, "slope_cm-1_per_GPa": 4.2, "kinetic_energy_and_motion": "O 91%; stretches Fe–O antisymmetrically"}, {"frequency_cm-1": 567, "symmetry": "A1", "allowed_in": "Raman and infrared", "gruneisen_parameter": 1.31, "slope_cm-1_per_GPa": 5.5, "kinetic_energy_and_motion": "O 84%; stretches Fe–O antisymmetrically"}, {"frequency_cm-1": 585, "symmetry": "A2", "allowed_in": "Raman", "gruneisen_parameter": 0.9, "slope_cm-1_per_GPa": 3.9, "kinetic_energy_and_motion": "O 87%; stretches Fe–O antisymmetrically"}, {"frequency_cm-1": 599, "symmetry": "B2", "allowed_in": "Raman and infrared", "gruneisen_parameter": 1.23, "slope_cm-1_per_GPa": 5.5, "kinetic_energy_and_motion": "O 96%; stretches Nd–O"}, {"frequency_cm-1": 625, "symmetry": "A1", "allowed_in": "Raman and infrared", "gruneisen_parameter": 0.75, "slope_cm-1_per_GPa": 3.5, "kinetic_energy_and_motion": "O 98%; stretches Fe–O symmetrically"}, {"frequency_cm-1": 647, "symmetry": "B2", "allowed_in": "Raman and infrared", "gruneisen_parameter": 0.73, "slope_cm-1_per_GPa": 3.5, "kinetic_energy_and_motion": "O 95%; stretches Fe–O"}], "bulk_modulus_GPa": 135, "percent_change_of_axes_for_1_percent_of_volume": {"a": 0.37, "b": 0.38, "c": 0.25}}, "ground_state": {"method": "r²SCAN+U", "program": "our DFT code", "energy_above_hull_meV_per_atom": 9, "magnetic_order_without_4f_moments": "ferromagnetic"}, "notes_on_the_results": {"notes": ["A separate calculation of its harmonic spectrum, by frozen waves, found no imaginary mode at its own wavevectors."]}, "run_times": {"this_property": ["Our DFT code, r²SCAN+U relaxation in a fixed cell, 6 runs (20 atoms, 120 k-points, spin-polarised): from 44 s (3 steps) to 84 s (4 steps) on 16 vCPUs (AMD EPYC), summing to 6.3 min.", "Our DFT code, r²SCAN+U finite-difference Γ-point phonons with their ground state, 3 runs (20 atoms, 36 k-points, spin-polarised): 10 to 14 min each on 16 vCPUs (Intel Xeon), summing to 38 min.", "Together these used 12 vCPU-hours."]}}